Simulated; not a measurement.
{"formula": "Cs2GdYS4", "space_group": "P-3m1", "property": "Bader charges", "method": {"name": "r²SCAN+rVV10, with Bader's analysis of the density", "program": "our DFT code", "known_error": "In our tests on over 100 crystals, our DFT code's and VASP's mean charges of an element differed by 0.01 e in the median, and by about 0.3 e at most, in perchlorates, where our DFT code's match a calculation with all the electrons."}, "notes": ["Sites are numbered by element in the order of the structure's list, and are given only where an element's atoms differ by 0.05 e or more.", "A Bader charge is not an oxidation state: in a salt it's usually smaller, and in an alloy it also counts how the atoms share the space.", "Our own script averages the atoms' charges, and gives any maximum of the density on a bond between two like atoms of a non-metal or metalloid to those atoms.", "The remaining notes are on the crystal's structure and ground state.", "The gap in r²SCAN+rVV10 is typically 20 to 30% too narrow, by our tests.", "r²SCAN+rVV10 can choose the wrong magnetic order, or give one to a crystal that really has none."], "structure": {"cell": {"a": 4.082, "c": 16.02}, "sites": [["Cs", "2d", "1/3", "2/3", 0.2508], ["Gd", "1a", 0, 0, 0], ["Y", "1b", 0, 0, 0.5], ["S", "2d", "1/3", "2/3", 0.5912], ["S", "2d", "1/3", "2/3", 0.907]], "relaxed_in": "r²SCAN+rVV10", "starting_structure": "a calculated one from the Open Quantum Materials Database"}, "values": {"mean_charges_e": {"Cs": 0.78, "Gd": 1.94, "Y": 2.05, "S": -1.39}, "charges_of_unlike_sites_e": {"S1": -1.41, "S2": -1.36}, "mean_basin_volumes_Å3": {"Cs": 35.1, "Gd": 16.9, "Y": 14.8, "S": 32.4}}, "ground_state": {"method": "r²SCAN+rVV10", "program": "our DFT code", "energy_above_hull_meV_per_atom": 0, "magnetic_order": "antiferromagnetic"}, "run_times": {"this_property": ["Our DFT code, r²SCAN+rVV10 single point with Bader charges (16 atoms, 150 k-points, spin-polarised): 54 s on 16 vCPUs (Intel Xeon)."]}}